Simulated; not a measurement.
{"formula": "C7H6BrN5", "space_group": "P-1", "property": "relaxed structure and formation energy", "method": {"name": "r²SCAN+rVV10", "program": "dft", "known_error": "On molecular and organic crystals with hydrogen in our tests, none with a Hubbard U, it put 14 formation energies 0.1 eV per atom below their measured enthalpies, and made volumes 5% too small, on average. Its competing phases and elements may have used any of our builds. Put on one zero, their energies agreed within 0.13 meV per atom in nine of ten, but about one magnetic run in fifty ended in another state."}, "notes": ["The hull is built from a list of measured and predicted phases of these elements, in the same method. Most of those were relaxed by a learned potential and then loosely by DFT, which in a few left the potential's cell as it was.", "The formation energy leaves out zero-point energy, which matters with so much hydrogen.", "The cohesive energy is relative to free atoms, and not to free molecules.", "An organic compound can lie far above the hull and still keep, since its bonds change only over high barriers.", "The groups are judged by their atoms' distances, and leave out bonds to metals.", "A label such as C1 counts that element's sites, in the structure's order.", "The formation energy is relative to graphite, H₂ molecules, N₂ molecules and solid Br₂.", "Our list of phases has no other structure of this formula, so none was compared.", "In a crystal of molecules, the gap in r²SCAN+rVV10 was typically 35 to 45% narrower than by G₀W₀ in our tests."], "structure": {"cell": {"a": 8.058, "b": 9.825, "c": 11.307, "alpha": 108.33, "beta": 99.3, "gamma": 93.35}, "sites": [["C", "2i", 0.0074, 0.2793, 0.4344], ["C", "2i", 0.2058, 0.9419, 0.0263], ["C", "2i", 0.2122, 0.3975, 0.8765], ["C", "2i", 0.2547, 0.0004, 0.5424], ["C", "2i", 0.2559, 0.0058, 0.1562], ["C", "2i", 0.2638, 0.0041, 0.9436], ["C", "2i", 0.3677, 0.1314, 0.1993], ["C", "2i", 0.3719, 0.6483, 0.3288], ["C", "2i", 0.384, 0.1251, 0.5907], ["C", "2i", 0.4103, 0.7102, 0.2407], ["C", "2i", 0.4222, 0.1869, 0.111], ["C", "2i", 0.457, 0.6827, 0.8458], ["C", "2i", 0.4641, 0.1738, 0.7179], ["C", "2i", 0.4597, 0.7005, 0.4535], ["H", "2i", 0.0793, 0.6644, 0.6125], ["H", "2i", 0.0845, 0.3534, 0.5214], ["H", "2i", 0.0886, 0.223, 0.3712], ["H", "2i", 0.1301, 0.3242, 0.7916], ["H", "2i", 0.1371, 0.4524, 0.9454], ["H", "2i", 0.2109, 0.9619, 0.2236], ["H", "2i", 0.2243, 0.9557, 0.8414], ["H", "2i", 0.3031, 0.3403, 0.9189], ["H", "2i", 0.3464, 0.6699, 0.1423], ["H", "2i", 0.4104, 0.1837, 0.3002], ["H", "2i", 0.4295, 0.1234, 0.7844], ["H", "2i", 0.431, 0.6521, 0.5232], ["N", "2i", 0.0625, 0.8378, 0.4168], ["N", "2i", 0.0908, 0.8259, 0.5315], ["N", "2i", 0.1662, 0.9482, 0.4219], ["N", "2i", 0.2086, 0.9242, 0.6133], ["N", "2i", 0.2726, 0.5111, 0.723], ["N", "2i", 0.3023, 0.5048, 0.8396], ["N", "2i", 0.3706, 0.6233, 0.7251], ["N", "2i", 0.3704, 0.125, 0.9854], ["N", "2i", 0.4157, 0.6088, 0.9198], ["N", "2i", 0.4206, 0.1876, 0.507], ["Br", "2i", 0.0535, 0.7696, 0.9583], ["Br", "2i", 0.1987, 0.4922, 0.2818]], "relaxed_in": "r²SCAN+rVV10", "before_relaxation": {"source": "a measured one from the Crystallography Open Database", "space_group": "P-1", "cell": {"a": 8.332, "b": 10.067, "c": 11.404, "alpha": 107.21, "beta": 99.39, "gamma": 95.54}, "sites": [["C", "2i", 0.0067, 0.2776, 0.4374], ["C", "2i", 0.2073, 0.945, 0.025], ["C", "2i", 0.211, 0.401, 0.8767], ["C", "2i", 0.2544, 0.0012, 0.5392], ["C", "2i", 0.2584, 0.0053, 0.1518], ["C", "2i", 0.2646, 0.0087, 0.945], ["C", "2i", 0.3697, 0.1271, 0.1947], ["C", "2i", 0.3779, 0.6491, 0.33], ["C", "2i", 0.3836, 0.1237, 0.5878], ["C", "2i", 0.4176, 0.7125, 0.2452], ["C", "2i", 0.4236, 0.185, 0.1091], ["C", "2i", 0.4551, 0.6867, 0.8484], ["C", "2i", 0.4615, 0.1725, 0.713], ["C", "2i", 0.461, 0.7006, 0.4522], ["H", "2i", 0.0656, 0.6753, 0.6053], ["H", "2i", 0.073, 0.3449, 0.5121], ["H", "2i", 0.0767, 0.2334, 0.3835], ["H", "2i", 0.1363, 0.337, 0.8045], ["H", "2i", 0.1501, 0.4439, 0.9387], ["H", "2i", 0.2189, 0.9649, 0.2072], ["H", "2i", 0.2267, 0.9668, 0.8591], ["H", "2i", 0.2881, 0.3505, 0.9108], ["H", "2i", 0.3639, 0.6784, 0.1616], ["H", "2i", 0.4086, 0.1704, 0.2803], ["H", "2i", 0.4318, 0.1274, 0.7683], ["H", "2i", 0.4335, 0.6557, 0.5083], ["N", "2i", 0.0654, 0.8399, 0.4156], ["N", "2i", 0.0912, 0.8296, 0.5289], ["N", "2i", 0.1697, 0.9496, 0.4202], ["N", "2i", 0.2078, 0.9267, 0.6103], ["N", "2i", 0.272, 0.5181, 0.7266], ["N", "2i", 0.3003, 0.5108, 0.8401], ["N", "2i", 0.3694, 0.6302, 0.7287], ["N", "2i", 0.3708, 0.1264, 0.9845], ["N", "2i", 0.4122, 0.6123, 0.9212], ["N", "2i", 0.4209, 0.1881, 0.5057], ["Br", "2i", 0.0549, 0.7753, 0.957], ["Br", "2i", 0.2106, 0.4912, 0.2811]]}}, "values": {"formation_energy_eV_per_atom": 0.092, "energy_above_hull_meV_per_atom": 347, "cohesive_energy_eV_per_atom": 4.83, "band_gap_eV": 3.4, "gap_is_direct": true, "least_direct_gap_eV": 3.4, "density_g_per_cm3": 1.91, "volume_Å3_per_atom": 10.96, "magnetic_order": "none", "covalent_groups_of_non_metals_per_formula_unit": {"C7H6BrN5": 1}, "dimensions_of_bonding": 0, "is_polar": false, "nearest_neighbours_Å": {"C–H": 1.08, "N–N": 1.31, "C–N": 1.33, "C–C": 1.38, "C–Br": 1.89}, "neighbours": {"C1 and C3": "3 H at 1.09 Å and 1 N at 1.45 Å", "C2 and C8": "2 C at 1.38 to 1.39 Å (120 to 121° apart) and 1 Br at 1.89 to 1.90 Å", "C4 and C12": "2 N at 1.33 to 1.35 Å and 1 C at 1.46 Å", "C5, C7, C10 and C13": "1 H at 1.08 Å and 2 C at 1.38 to 1.39 Å (C–C–C 117 to 119°)", "C6 and C14": "1 H at 1.09 Å, 1 N at 1.33 Å and 1 C at 1.39 Å (N–C–C 122°)", "C9 and C11": "1 N at 1.34 Å and 2 C at 1.39 to 1.46 Å", "H1, H2, H3, H4, H5, H6, H7, H8, H9, H10, H11 and H12": "1 C at 1.08 to 1.09 Å", "N1 and N5": "2 N at 1.31 to 1.32 Å (106° apart)", "N2 and N6": "2 N at 1.32 Å and 1 C at 1.45 Å", "N3, N4, N7 and N9": "1 N at 1.31 to 1.32 Å and 1 C at 1.33 to 1.35 Å (N–N–C 102 to 106°)", "N8 and N10": "2 C at 1.33 to 1.34 Å (118 to 119° apart)", "Br1 and Br2": "1 C at 1.89 to 1.90 Å"}, "lowest_mixture_of_other_formulas": [{"formula": "NH4Br", "space_group": "P-43m", "share_of_atoms": 0.316, "formation_energy_eV_per_atom": -0.6, "structure_is_from": "the Materials Project"}, {"formula": "C", "share_of_atoms": 0.316}, {"formula": "C3H6N6", "space_group": "P2_1/c", "share_of_atoms": 0.263, "formation_energy_eV_per_atom": -0.23}, {"formula": "N2", "space_group": "P4_2/mnm", "share_of_atoms": 0.105, "formation_energy_eV_per_atom": -0.047, "structure_is_from": "the Materials Project"}], "energy_above_that_mixture_meV_per_atom": 347}, "measured": ["Measured at an unlisted temperature: a = 8.332 Å, b = 10.067 Å, c = 11.404 Å, α = 107.21°, β = 99.39° and γ = 95.54° (Mou et al., Zeitschrift für Kristallographie - New Crystal Structures, 2020; COD 8105159). The relaxed volume is 6.5% smaller. In the measured cell, the relaxed fractional coordinates put every atom but H within 0.11 Å of its measured place, and every H within 0.23 Å. A measured place of H is often rough, above all where it was found with X-rays, which hardly see H and put it too near the atom that it is bonded to."], "notes_on_the_results": {"notes": ["DFT reaches this structure both by itself and after a learned potential has taken the relaxation's first steps. No distortion of lower symmetry was looked for, except any that an order of spins or orbitals brings, so the crystal may be unstable against one.", "Its volume ends 6% smaller than in the measured structure from which it began. The calculation leaves out thermal and zero-point expansion.", "The strongest bonds, judged by their lengths, form separate C₇H₆N₅Br groups, and the shortest contact between those is H–H at 2.27 Å. Between atoms other than H it is N–N at 3.11 Å.", "No moments survive from a start with parallel spins.", "The band gap is direct, at a point near k = (−0.06, 0.19, 0.14). The valence bands are as high at a point near k = (0, 0.3, −0.13), to within 0.01 eV. Here k is in the reciprocal axes of the conventional cell."]}, "run_times": {"relaxation_and_ground_state": ["The learned potential PET-MAD, first guess at the structure, which DFT may not use (76 atoms): 55 s on 4 vCPUs (AMD EPYC).", "r²SCAN+rVV10 single point, 2 runs (76 atoms, 12 k-points, spin-polarised): 11 s each on 16 vCPUs (AMD EPYC).", "r²SCAN+rVV10 relaxation, 4 runs (76 atoms): from 18 s (12 k-points, 2 steps) to 39 s (12 k-points, 13 steps) on 16 vCPUs, summing to 1.7 min.", "r²SCAN+rVV10 single point with band energies, 3 runs (76 atoms, 12 k-points): from 15 s (bands at 15 k-points) to 62 s (bands at 94 k-points) on 16 vCPUs, summing to 1.7 min.", "Together these used 64 vCPU-minutes."]}}